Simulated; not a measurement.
{"formula": "Ca2Fe2O5", "space_group": "Fmmm", "property": "orbital make-up of the electronic states", "method": {"name": "r²SCAN+U (U = 2.5 eV on Fe), with Löwdin's projections of the states", "program": "our DFT code", "known_error": "In our tests on eleven compounds of Cr to Ni, VASP's U, which acts on other orbitals than our DFT code's, gave the d states 1 to 9 points more of the valence edge, in one made the lowest empty state another band's, and moved the d states' centre up by up to 0.4 eV and the anion's p down by up to 0.6 in the five where those were compared, while another choice of orbitals often changes a share by 10 to 60% of itself."}, "notes": ["Our DFT code projects the states on free atoms' orbitals, made orthogonal by Löwdin's method, and our own script averages over energy, so counts and shares are approximate.", "A shell's centre is the mean energy of the middle 80% of its filled states, over all its element's atoms, and its marks are the means around their 10% and 90% points. Its count includes its share of the bonds, so a formally empty shell has one too.", "What a shell has below the lowest energy that is counted, as in the 2s bands of N, O and F, is left out, so its count can be short.", "Energies are from the valence-band top, and states are counted down to −12 eV. A shell may have gaps between its marks, so its centre is a mean and needn't be a level. Weight in a distant band can pull a mark far out, and the centre too.", "The U lowers the filled states of the shell that it acts on and raises the empty ones, so these figures depend on its size.", "The shares of the highest filled and the lowest empty state are means over any states that are degenerate with them. Those within 0.3 eV can differ, since a flatter band nearby can outweigh that state.", "The rest of the states lies in shells that aren't named, such as most elements' outer s, or in no orbital, as between the atoms. Most metals' empty p shells aren't projected on, so their neighbours' counts and shares take in part of that weight.", "The empty d shell of Ca is projected on for the shares, and not for the counts.", "The d shell of Ca is wide enough to take in part of the neighbours' states, so its weight in the filled states can be too high.", "The remaining notes are on the crystal's structure and ground state.", "In our tests on oxides, the gap in r²SCAN with a U missed measured ones by 0.5 eV on average, and was about as often too wide as too narrow.", "r²SCAN+U can choose the wrong magnetic order, or give one to a crystal that really has none."], "structure": {"cell": {"a": 7.761, "b": 7.92, "c": 14.671}, "sites": [["Ca", "16m", 0, 0.2218, 0.1441], ["Fe", "8d", 0.25, 0, 0.25], ["Fe", "8g", 0.3177, 0, 0], ["O", "8f", 0.25, 0.25, 0.25], ["O", "8h", 0, 0.3305, 0], ["O", "8i", 0, 0, 0.2704], ["O", "16n", 0.2011, 0, 0.1093]], "relaxed_in": "r²SCAN+U (U = 2.5 eV on Fe)", "starting_structure": "a calculated one from the Alexandria database"}, "values": {"filled_shells": {"Fe 3d": {"electrons_per_atom": 5.7, "centre_eV": -5.78, "lower_mark_eV": -6.9, "upper_mark_eV": -1.9}, "O 2p": {"electrons_per_atom": 5.3, "centre_eV": -2.89, "lower_mark_eV": -5.5, "upper_mark_eV": -1.2}}, "shares_within_0.3_eV_of_the_valence_band_top_percent": {"O 2p": 74, "Fe 3d": 22, "the rest": 4}, "shares_within_0.3_eV_of_the_conduction_band_bottom_percent": {"Fe 3d": 84, "O 2p": 9, "Ca 3d": 2, "the rest": 6}, "shares_of_the_highest_filled_state_percent": {"O 2p": 77, "Fe 3d": 19, "the rest": 3}, "shares_of_the_lowest_empty_state_percent": {"Fe 3d": 76, "O 2p": 7, "Ca 3d": 2, "the rest": 15}}, "ground_state": {"method": "r²SCAN+U", "program": "our DFT code", "energy_above_hull_meV_per_atom": 18, "magnetic_order": "antiferromagnetic"}, "notes_on_the_results": {"notes": ["The remaining notes are on the crystal's structure and ground state.", "The crystal lies 18 meV per atom above another structure of this formula, a measured one (COD 7229416) in space group Pnma."]}, "run_times": {"this_property": ["Our DFT code, r²SCAN+U single point with density of states, 2 runs (36 atoms, 75 k-points, 400-point k-mesh for the density of states, spin-polarised): 2.4 to 3.1 min each on 16 vCPUs (AMD EPYC).", "Of these, the runs added for the analysis of the shells (methods run: r²SCAN+U) used 39 vCPU-minutes.", "Of these, the runs added for the analysis of the band edges (methods run: r²SCAN+U) used 50 vCPU-minutes.", "A calculation may also rest on runs that weren't added for it."]}}